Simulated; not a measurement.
{"formula": "Ba8CuIn2", "space_group": "C2/m", "property": "altermagnetism and spin splitting", "method": {"name": "r²SCAN", "program": "our DFT code", "known_error": "Its classing of a given order agreed with a second analysis for all 137 antiferromagnets in our tests, so it is as sure as the calculated order and structure."}, "caution": "The crystal's structure or ground state is in some doubt; see the notes after the results.", "structure": {"cell": {"a": 21.141, "b": 5.999, "c": 8.191, "beta": 107.4}, "sites": [["Ba", "4i", 0.0981, 0, 0.4294], ["Ba", "4i", 0.1568, 0, 0.9574], ["Ba", "4i", 0.2918, 0, 0.7052], ["Ba", "4i", 0.4725, 0, 0.2044], ["Cu", "2a", 0, 0, 0], ["In", "4i", 0.3163, 0, 0.2934]], "relaxed_in": "r²SCAN", "starting_structure": "a calculated one from the Alexandria database"}, "values": {"is_altermagnet": false, "largest_spin_moment_within_a_sphere_μB": 0.06}, "ground_state": {"method": "r²SCAN", "program": "our DFT code", "energy_above_hull_meV_per_atom": 38, "magnetic_order": "antiferromagnetic"}, "repeats": [{"of": "an analysis of altermagnetism", "report": ["VASP calculated it again in r²SCAN, from its magnetic order and with no atom moved. The largest moment in an atom's sphere is 0.06 μB, where it was 0.06.", "Spin symmetry: it isn't an altermagnet, since an inversion takes one spin's atoms to the other's, which makes the two spins' bands the same at every k-point. None of the orders that the ground state searched is one.", "VASP made no search of its own for magnetic orders."], "run_times": {"this_calculation": ["VASP, r²SCAN single point (11 atoms, 9 k-points, spin-polarised, light settings): 9.1 min on 4 vCPUs (Intel Xeon).", "VASP, r²SCAN single point (11 atoms, 120 k-points, spin-polarised): 21 min on 16 vCPUs (AMD EPYC).", "Together these used 6.2 vCPU-hours."]}}], "notes_on_the_results": {"notes": ["In the calculated order, spins are opposed in all of the Ba1–Ba3 pairs at 4.04 Å and in none at 4.14 Å. An element's sites are numbered as they come in the structure. The real crystal's pattern can be another.", "It isn't an altermagnet, since an inversion takes one spin's atoms to the other's, which makes the two spins' bands the same at every k-point. None of the orders that were searched is one.", "The remaining notes are on the crystal's structure and ground state.", "Only some starts reach its moments, and DFT often gives such a metal moments that the real one lacks, so this one's may not be real."]}}